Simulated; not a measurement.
{"defect": "interstitial H", "place": "5.7 Å into the amorphous Si₃N₄ from interface 2, the N face, (000-1), of Al₀.₂₅Ga₀.₇₅N under Si₃N₄", "stack": "Si₃N₄ on the polar faces of Al₀.₂₅Ga₀.₇₅N", "series": ["interstitial H in a stack of Si₃N₄ on the polar faces of Al₀.₂₅Ga₀.₇₅N, by its depth at interface 2, the N face, (000-1), of Al₀.₂₅Ga₀.₇₅N under Si₃N₄"], "model": "The clean cell has 292 atoms and is 11.5 × 11.5 Å in the plane. It repeats 12 Å of Al₀.₂₅Ga₀.₇₅N and 11 Å of amorphous Si₃N₄, with no vacuum. In the plane the Al₀.₂₅Ga₀.₇₅N has r²SCAN's lattice constant of GaN (a = 3.184 Å). About a quarter of each plane's cations are Al, at random, but its band edges are an ordered alloy's. The film is one small network of about 3.0 g/cm³, which stands in for the glass. 10% of its atoms are H, which its band edges and permittivity leave out. Interface 1 has ten Ga–N and three Al–N bonds to the film. Interface 2 has seven N–Si bonds to the film, with three threefold N atoms left unbonded to it. Both faces' bonding was chosen by counting electrons, to fill every bond and to offset the crystal's polarisation. In r²SCAN the highest filled level, which lies mostly on N in the film, is 0.5 eV over the channel's valence edge. The cell has one twofold N atom, five fourfold N atoms and one fivefold Si atom. The cell has the bonds of a model of Si₃N₄ on the polar faces of GaN. That is one of 48 networks that were annealed by switching bonds under a model of springs, with 21 H atoms on chosen sorts of site. The learned potential PET-MAD relaxed the lowest, and r²SCAN chose among eight for a low energy, a clean gap, a small field in the channel and a usual density. The cell was aged until 47 anneals and pushes with PET-MAD proposed nothing that r²SCAN put 0.01 eV lower. r²SCAN then relaxed its atoms and its period. A real interface has many local structures, and this is only one.", "method": "Plane-wave PAW DFT in our DFT code, with waves that fade out about a cutoff of 510 eV and end at 561, the one k-point (¼, ¼, ¼) and 0.01 eV of Gaussian smearing. The meta-GGA r²SCAN and the screened hybrid HSE06 each relaxed all the atoms, at a fixed lattice. The learned potential PET-MAD, which knows no charge, relaxed 70 starts near this site and proposed 22 forms. Rough neutral single points, and then the relaxed states' orbitals, suggested which charges could be stable with the Fermi level between about 0.5 and 5.2 eV on HSE06's scale below. No charge past ±4 was tried, nor past ±2 in a cell that differs from the clean one only by an O atom or an added H. r²SCAN relaxed the likeliest forms, and some that were built by rule, with the charge +1, 0 or −1. In each charge that it held, it also relaxed any new form among the lowest two that another learned potential found from those forms and 32 or more distortions. That search had two rounds, whose starts and forms are counted together, repeats included. The second had more and other distortions, and handed up to twice as many forms to r²SCAN. A state had counted only by a dangling bond that the defect had made further out, so its charge and those beside it then had two more rounds of the search from distortions. HSE06 relaxed the lowest of them and further starts, with the charge +1, 0 or −1. Each charge's lowest state was then solved again, in every functional, with a free spin and a search for lower electronic states. A charge counts only if it stays at the defect. Its periodic images are removed by this study's own solution of Komsa and Pasquarello's model, with a Gaussian charge and a fitted dipole between layers of calculated permittivity, lined up at the far atoms. As a check, HSE06 relaxed each state again in a cell of twice the area, without that search. A layer's band edges are calculated apart, in the same functional on a k-mesh, and lined up by the potential at its inner atoms. They are the bulk material's, and lack a thin layer's confinement, though a monolayer's are those of the lone sheet. A crystal's have r²SCAN's shift from spin–orbit coupling, which nothing else has, and a glass's lie in the tails of its bands. No energy has vibrations or temperature.", "known_errors": "Against 10 measured levels of dangling bonds at Si and SiC under SiO₂, HSE06 was 0.58 eV off on average (28% of the gap). That failed our check, as it did no better between like cases than predicting no change. On Si its +1/0 levels were on average 0.31 eV too low (28%), and its 0/−1 levels 0.13 eV too high (12%). On SiC those of a C adatom over a second-layer C, which may not be the measured centre, were 2.01 eV too high (62%). On the hollow site, which was tried afterwards, its +1/0 level was 0.43 eV too low (13%), and its 0/−1 level 0.92 eV too high (28%). Against 46 measured levels of main-group defects in bulk crystals, placed in the middle of such stacks' channels, HSE06 gave a value for 43, and was 0.13 eV off on average (7% of the gap). That missed our marks, but beat predicting no change between like cases. Against 24 measured levels of transition metals placed likewise, HSE06 was 0.18 eV off on average (13% of the gap). That passed our check. Against 9 measured levels in insulators, which are less surely assigned, HSE06 gave a value for 7, and was 0.54 eV off on average (8% of the insulator's calculated gap), mostly too low. That missed our marks, but beat predicting no change between like cases. Against 36 measured valence offsets at insulators, HSE06 was 0.73 eV off on average (36% of their size), mostly too low. That missed our marks, but beat predicting no change between like cases. HSE06's isotropic hyperfine couplings were a median of 22% from 9 measured ones. That missed our marks, but beat predicting no change between like cases. This stack's HSE06 barrier for holes from Al₀.₂₅Ga₀.₇₅N into amorphous Si₃N₄, at its (0001) face, is 0.83 eV (19% of the latter layer's calculated gap) under one laboratory's measurement. This stack's HSE06 barrier for electrons from Al₀.₂₅Ga₀.₇₅N into amorphous Si₃N₄, at its (0001) face, is 0.70 eV (94%) over one laboratory's measurement. At the nitride's K centre (a dangling bond on Si with three N behind it), HSE06 had the neutral's spin on that Si, as measured, at 6 of 6 sites, and the measured negative U at 2 of 6 sites (with no value at 1). The mean of its two levels was 1.22 eV too low (27% of the gap). This is no independent check. A 4×4 k-mesh moved r²SCAN's formation energies of seven defects by up to 0.03 eV (about 1%) in a stack on Si that is 12 Å wide, and a Si vacancy's by 0.18 eV (about 5%) in one of 11 Å. The search for forms had one round unless the method says two, and it can miss a lower one, above all in a glass. After one round, a harder search put some charge over 0.1 eV lower in r²SCAN in 18 of 70 random defects, by 0.55 eV on average (19% of those formation energies) and up to 1.3. After two, a third round did so in 8 of 50 others, by 0.47 eV on average (23% of those formation energies) and up to 1.0. A state with fewer than two unpaired electrons had our DFT code's light search for lower electronic states, and its standard one lowered none of 180 such states. In 139 defects, VASP's r²SCAN levels on the same structures differed by 0.02 eV on average (0.8% of the first layer's HSE06 gap).", "notes": ["In HSE06 these atoms have left their sites in the clean stack, by up to 1.8 Å: in charge 0, Si224, N265 and N285. The energies and levels of such a charge include that rearrangement.", "In charge +1 the atoms ended in different forms in HSE06 and r²SCAN, so part of their difference is one of structure.", "In HSE06's charge 0 the defect's rebonding has left Si196 short of a bond, about 7 Å away and 0.7 Å into the amorphous Si₃N₄ from interface 2, the N face, (000-1), of Al₀.₂₅Ga₀.₇₅N under Si₃N₄. In HSE06's charge 0 the defect's rebonding has left Si224 short of a bond, about 4 Å away and 2.4 Å into the amorphous Si₃N₄ from interface 2, the N face, (000-1), of Al₀.₂₅Ga₀.₇₅N under Si₃N₄. In charge 0 an unpaired electron is centred there. A carrier on such an atom counts as staying at the defect, but the place given and the model of the images don't follow it there. ", "In HSE06's charge −1 one of the stack's own H atoms has left its bond (N6–H164), which makes another defect. Its energy and levels include that reaction.", "In HSE06's charge 0 the H is no atom or hydride, but still a proton on an anion, and each electron beyond charge +1 lies on the stack's own atoms beside it.", "In charge −1 it lies 3.3 Å into the amorphous Si₃N₄ from interface 2, the N face, (000-1), of Al₀.₂₅Ga₀.₇₅N under Si₃N₄.", "In HSE06 the valence band of amorphous Si₃N₄ reaches into the gap of Al₀.₂₅Ga₀.₇₅N, to 0.72 eV, so a level or a Fermi level under that lies in that band."], "conventions": "Edges, levels and orbitals count from each functional's own valence edge of Al₀.₂₅Ga₀.₇₅N, where that layer comes nearest to the defect. A formation energy has the Fermi level there, and exchanges atoms with H₂ molecules. Atoms keep their numbers in the clean stack. The near atoms' places count from the defect's centre, with z across the layers. Each is at its periodic image nearest that, so a bond may cross the cell's edge. An IAO charge is an atom's charge in our DFT code's intrinsic atomic orbitals. A distortion includes any shift of whole layers against each other, which so small a cell can exaggerate.", "band_edges_eV": {"HSE06": {"Al₀.₂₅Ga₀.₇₅N": {"valence": 0.0, "conduction": 3.72}, "amorphous Si₃N₄": {"valence": 0.72, "conduction": 5.16}}, "HISS": {"Al₀.₂₅Ga₀.₇₅N": {"valence": 0.0, "conduction": 4.6}, "amorphous Si₃N₄": {"valence": 0.65, "conduction": 5.93}}, "TASK": {"Al₀.₂₅Ga₀.₇₅N": {"valence": 0.0, "conduction": 3.68}, "amorphous Si₃N₄": {"valence": 0.82, "conduction": 5.33}}, "r²SCAN": {"Al₀.₂₅Ga₀.₇₅N": {"valence": 0.0, "conduction": 2.9}, "amorphous Si₃N₄": {"valence": 0.77, "conduction": 4.33}}, "G₀W₀ from HSE06, in the bulk crystal, on HSE06's scale, with no like correction to the defect's levels": {"known_error": "G₀W₀'s edges aren't shown to be better than the hybrids'. It has no vertex terms or vibrations, its gap of Si is 1.41 eV, or 26% over the 1.12 measured at room temperature, and a start from r²SCAN made seven crystals' gaps 6 to 15% narrower.", "Al₀.₂₅Ga₀.₇₅N": {"valence": -0.83, "conduction": 3.66}}}, "lowest held charges as the Fermi level rises through the gap of Al₀.₂₅Ga₀.₇₅N": {"HSE06": ["+1", "−1"], "HISS": ["+1", "−1"], "TASK": ["+1", "−1"], "r²SCAN": ["+1", "−1"]}, "charge_transition_levels": [{"charges": "+1/0", "eV": {"HSE06": 2.82, "HISS": 2.99, "TASK": 2.42, "r²SCAN": 2.12}, "against Al₀.₂₅Ga₀.₇₅N": {"in the gap": ["HSE06", "HISS", "TASK", "r²SCAN"]}, "in_HSE06": {"both_charges_can_be_the_lowest": false, "mass_weighted_distortion_angstrom_root_u": 16.1, "note": "The two charges differ in their bonds, so the distortion and any relaxation energy include that rebonding, which may have a barrier.", "from the edges of Al₀.₂₅Ga₀.₇₅N, eV": {"over_valence": 2.82, "under_conduction": 0.9}, "from the edges of amorphous Si₃N₄, eV": {"over_valence": 2.1, "under_conduction": 2.34}, "at the fixed atoms of charge 0": {"vertical_level_eV": 1.35, "relaxation_energy_eV": 1.47}, "eV in a cell of twice the area": 2.8}}, {"charges": "+1/−1", "eV": {"HSE06": 2.66, "HISS": 2.95, "TASK": 2.25, "r²SCAN": 2.09}, "against Al₀.₂₅Ga₀.₇₅N": {"in the gap": ["HSE06", "HISS", "TASK", "r²SCAN"]}, "in_HSE06": {"both_charges_can_be_the_lowest": true, "mass_weighted_distortion_angstrom_root_u": 8.4, "note": "The two charges differ in their bonds, so the distortion and any relaxation energy include that rebonding, which may have a barrier.", "from the edges of Al₀.₂₅Ga₀.₇₅N, eV": {"over_valence": 2.66, "under_conduction": 1.06}, "from the edges of amorphous Si₃N₄, eV": {"over_valence": 1.94, "under_conduction": 2.5}, "eV in a cell of twice the area": 2.7}}, {"charges": "0/−1", "eV": {"HSE06": 2.5, "HISS": 2.91, "TASK": 2.08, "r²SCAN": 2.05}, "against Al₀.₂₅Ga₀.₇₅N": {"in the gap": ["HSE06", "HISS", "TASK", "r²SCAN"]}, "in_HSE06": {"both_charges_can_be_the_lowest": false, "mass_weighted_distortion_angstrom_root_u": 17.2, "note": "The two charges differ in their bonds, so the distortion and any relaxation energy include that rebonding, which may have a barrier.", "from the edges of Al₀.₂₅Ga₀.₇₅N, eV": {"over_valence": 2.5, "under_conduction": 1.22}, "from the edges of amorphous Si₃N₄, eV": {"over_valence": 1.78, "under_conduction": 2.66}, "at the fixed atoms of charge 0": {"vertical_level_eV": 4.48, "relaxation_energy_eV": 1.98}, "eV in a cell of twice the area": 2.59}}], "U = E(q+1) + E(q−1) − 2E(q), in eV, by q": {"0": {"HSE06": -0.32, "HISS": -0.07, "TASK": -0.34, "r²SCAN": -0.07}}, "charge_states": [{"charge": "+1", "formation_energy_eV": {"HSE06": -2.32, "HISS": -2.75}, "in_HSE06": {"net_spin_moment_mu_B": 0, "atoms": [{"atom": "H293", "bonds_angstrom": {"N245": 1.02}, "iao_charge": 0.31}], "new_bonds_angstrom": {"N245–H293": 1.02}, "largest_move_of_a_host_atom_angstrom": {"within 5 Å": 0.14, "beyond": 0.09}, "included_correction_for_periodic_images_eV": 0.13, "near_atoms_angstrom": {"H293": [-0.58, 0.13, -0.15], "N245": [-0.51, -0.78, 0.32], "N265": [0.98, 1.24, 1.12], "Si205": [1.44, 1.59, -0.63], "Si206": [-0.65, -1.92, -1.15], "Si233": [-2.06, -1.06, 1.17], "N255": [-2.25, 1.3, -0.27], "N269": [1.69, 0.46, -2.06], "N275": [-1.5, -0.8, -2.2], "N288": [1.45, -1.74, 2.05], "N239": [2.94, -0.9, -0.13], "N286": [0.83, -2.36, -1.84], "Si225": [-2.81, -0.01, -1.34], "Si197": [-1.47, 2.62, -0.91], "Si234": [2.33, -2.21, -1.04], "N287": [-3.19, -1.15, -0.13], "Si216": [0.61, 2.49, 2.36]}}, "change of HSE06's formation energy in a cell of twice the area, eV": -0.01, "higher_forms_without_the_electronic_search": {"HSE06": [{"eV_higher": 0.06, "net_spin_moment_mu_B": 0, "new_bonds_angstrom": {"Si197–N265": 1.79, "Si203–N285": 1.73, "Si224–N256": 1.72, "N245–H293": 1.02}, "broken_bonds_angstrom": {"Si196–N256": 3.57, "Si197–N285": 3.08, "Si224–N245": 3.13, "Si224–N265": 3.67}}], "r²SCAN": [{"eV_higher": 0.06, "net_spin_moment_mu_B": 0, "new_bonds_angstrom": {"N245–H293": 1.02}}, {"eV_higher": 0.64, "net_spin_moment_mu_B": 0, "new_bonds_angstrom": {"N255–H293": 1.08}}, {"eV_higher": 0.72, "net_spin_moment_mu_B": 0, "new_bonds_angstrom": {"N265–H293": 1.03}}, {"eV_higher": 0.78, "net_spin_moment_mu_B": 0, "new_bonds_angstrom": {"Si224–N256": 1.84, "N245–H293": 1.01}, "broken_bonds_angstrom": {"Si196–N256": 2.92, "Si224–N245": 3.03}}, {"eV_higher": 0.82, "net_spin_moment_mu_B": 0, "new_bonds_angstrom": {"Si206–N269": 1.85, "N245–H293": 1.04}, "broken_bonds_angstrom": {"Si206–N264": 3.7}}]}}, {"charge": "0", "formation_energy_eV": {"HSE06": 0.5, "HISS": 0.24, "r²SCAN": 0.37}, "in_HSE06": {"net_spin_moment_mu_B": 1, "atoms": [{"atom": "H293", "bonds_angstrom": {"N245": 1.013}, "iao_charge": 0.3}, {"atom": "Si224", "bonds_angstrom": {"N175": 1.771, "N288": 1.801, "N256": 1.832}, "bond_angles_degrees": [106.8, 109.0, 123.2], "iao_charge": 1.03, "iao_charge_in_the_clean_stack": 1.43}, {"atom": "Si196", "bonds_angstrom": {"N249": 1.652, "N263": 1.658, "N12": 1.679}, "bond_angles_degrees": [113.9, 122.1, 123.5], "iao_charge": 1.48, "iao_charge_in_the_clean_stack": 1.45}, {"atom": "N256", "bonds_angstrom": {"Si216": 1.753, "Si224": 1.832, "Si222": 1.916}, "bond_angles_degrees": [116.3, 120.2, 121.0], "iao_charge": -1.06, "iao_charge_in_the_clean_stack": -1.09}, {"atom": "Si197", "bonds_angstrom": {"N255": 1.69, "N242": 1.714, "N277": 1.759, "N265": 1.781}, "bond_angles_degrees": [94.1, 104.9, 106.5, 108.6, 117.0, 125.9], "iao_charge": 1.46, "iao_charge_in_the_clean_stack": 1.48}, {"atom": "N285", "bonds_angstrom": {"Si205": 1.616, "Si229": 1.687, "Si203": 1.724}, "bond_angles_degrees": [96.5, 121.5, 126.8], "iao_charge": -1.18, "iao_charge_in_the_clean_stack": -1.15}, {"atom": "N245", "bonds_angstrom": {"H293": 1.013, "Si233": 1.719, "Si206": 1.733}, "bond_angles_degrees": [105.9, 111.9, 121.6], "iao_charge": -1.01, "iao_charge_in_the_clean_stack": -1.13}, {"atom": "N265", "bonds_angstrom": {"Si205": 1.724, "Si216": 1.751, "Si197": 1.781}, "bond_angles_degrees": [110.1, 112.5, 133.7], "iao_charge": -1.12, "iao_charge_in_the_clean_stack": -1.06}], "new_bonds_angstrom": {"Si197–N265": 1.78, "Si203–N285": 1.72, "Si224–N256": 1.83, "N245–H293": 1.01}, "broken_bonds_angstrom": {"Si196–N256": 3.46, "Si197–N285": 3.08, "Si224–N245": 3.61, "Si224–N265": 4.04}, "largest_move_of_a_host_atom_angstrom": {"within 5 Å": 1.79, "beyond": 0.54}, "hirshfeld_spins": {"Si224": 0.55, "N288": 0.09}, "hyperfine_couplings_MHz": [{"atom": "Si224", "isotope": "Si-29", "isotropic": -860.5, "principal_values": [-969.9, -807.1, -804.5]}, {"atom": "Si216", "isotope": "Si-29", "isotropic": -40.8, "principal_values": [-46.5, -38.0, -37.8]}, {"atom": "N256", "isotope": "N-14", "isotropic": 38.6, "principal_values": [35.1, 35.4, 45.2]}, {"atom": "N288", "isotope": "N-14", "isotropic": 35.4, "principal_values": [30.8, 31.2, 44.3]}], "localised_orbitals": [{"eV": 1.73, "spin": "up", "filling": 1.0, "share_on_the_near_atoms": 0.74, "largest_shares": {"Si224": 0.43, "N288": 0.12, "N256": 0.08}}], "near_atoms_angstrom": {"H293": [0.0, 0.0, 0.0], "N245": [-0.42, -0.9, 0.22], "N265": [0.39, 2.19, 0.06], "Si206": [-0.63, -1.88, -1.19], "Si233": [-1.89, -1.01, 1.1], "N255": [-2.26, 1.29, -0.28], "N269": [1.63, 0.67, -2.17], "N275": [-1.53, -0.81, -2.27], "Si197": [-1.19, 2.55, -0.67], "Si205": [1.6, 2.12, -1.16], "N239": [2.85, -0.87, -0.16], "Si225": [-2.78, -0.01, -1.35], "Si216": [0.43, 2.52, 1.78], "N286": [0.84, -2.32, -1.93], "N288": [1.52, -1.58, 2.35], "N287": [-3.14, -1.15, -0.12], "Si234": [2.29, -2.19, -1.06], "N256": [1.66, 1.6, 2.62], "Si224": [1.28, -0.06, 3.29], "N175": [-0.39, 3.88], "N242": [-1.49, 2.88, -2.32], "N285": [1.34, 3.28, -2.25], "N277": [-1.64, 4.16, -0.13], "Si229": [-0.05, 3.31, -3.21], "Si222": [3.52, 2.03, 2.42], "Si203": [1.42, 4.99, -1.98], "N263": [4.25, 2.47, 4.12], "N249": [2.46, 4.77, 4.25], "Si196": [3.31, 3.54, 4.96], "N12": [2.99, 3.35, 6.6]}}, "change of HSE06's formation energy in a cell of twice the area, eV": -0.03, "higher_forms_without_the_electronic_search": {"HSE06": [{"eV_higher": 0.16, "net_spin_moment_mu_B": 1, "new_bonds_angstrom": {"H156–N242": 1.01, "Si197–N265": 1.77, "Si223–N250": 2.19, "Si224–N256": 1.82, "N245–H293": 1.01}, "broken_bonds_angstrom": {"N155–H156": 1.88, "Si196–N256": 3.27, "Si197–N242": 2.71, "Si224–N245": 3.71, "Si224–N265": 3.73}}, {"eV_higher": 1.73, "net_spin_moment_mu_B": 1, "new_bonds_angstrom": {"Si223–N250": 2.2, "Si224–N256": 1.79, "N245–H293": 1.01}, "broken_bonds_angstrom": {"Si196–N256": 2.77, "Si224–N245": 2.96}}], "r²SCAN": [{"eV_higher": 0.09, "net_spin_moment_mu_B": 1, "new_bonds_angstrom": {"H156–N242": 1.01, "Si197–N265": 1.77, "Si223–N250": 2.21, "Si224–N256": 1.82, "N245–H293": 1.01}, "broken_bonds_angstrom": {"N155–H156": 1.89, "Si196–N256": 3.27, "Si197–N242": 2.72, "Si224–N245": 3.72, "Si224–N265": 3.74}}, {"eV_higher": 0.39, "net_spin_moment_mu_B": 1, "new_bonds_angstrom": {"Si197–N265": 1.78, "Si203–N285": 1.73, "Si224–N256": 1.7, "N245–H293": 1.02}, "broken_bonds_angstrom": {"Si196–N256": 3.25, "Si197–N285": 3.1, "Si224–N245": 3.11, "Si224–N265": 3.69}}, {"eV_higher": 1.2, "net_spin_moment_mu_B": 1, "new_bonds_angstrom": {"Si223–N250": 2.21, "Si224–N256": 1.84, "N245–H293": 1.03}, "broken_bonds_angstrom": {"Si196–N256": 3.0, "Si224–N245": 3.78, "Si224–N265": 3.41}}, {"eV_higher": 1.76, "net_spin_moment_mu_B": 1, "new_bonds_angstrom": {"Si223–N250": 2.23, "Si224–N256": 1.79, "N245–H293": 1.02}, "broken_bonds_angstrom": {"Si196–N256": 2.76, "Si224–N245": 2.99}}]}}, {"charge": "−1", "formation_energy_eV": {"HSE06": 3.0, "HISS": 3.15, "r²SCAN": 2.43}, "in_HSE06": {"net_spin_moment_mu_B": 0, "atoms": [{"atom": "H293", "bonds_angstrom": {"Si224": 1.459}, "iao_charge": -0.18}, {"atom": "N6", "bonds_angstrom": {"Al22": 1.825, "Ga24": 1.852, "Ga21": 1.873}, "bond_angles_degrees": [107.8, 113.2, 119.6], "iao_charge": -1.01, "iao_charge_in_the_clean_stack": -0.89}, {"atom": "H164", "bonds_angstrom": {"N175": 1.026}, "iao_charge": 0.31, "iao_charge_in_the_clean_stack": 0.31}, {"atom": "N175", "bonds_angstrom": {"H176": 1.005, "H164": 1.026, "Si209": 1.677}, "bond_angles_degrees": [113.5, 117.1, 125.2], "iao_charge": -0.94, "iao_charge_in_the_clean_stack": -0.99}, {"atom": "Si224", "bonds_angstrom": {"H293": 1.459, "N245": 1.705, "N265": 1.742, "N288": 1.765}, "bond_angles_degrees": [96.7, 100.2, 101.6, 107.6, 108.8, 135.3], "iao_charge": 1.24, "iao_charge_in_the_clean_stack": 1.43}], "new_bonds_angstrom": {"H164–N175": 1.03, "Si224–H293": 1.46}, "broken_bonds_angstrom": {"N6–H164": 1.9, "N175–Si224": 3.61}, "largest_move_of_a_host_atom_angstrom": {"within 5 Å": 1.41, "beyond": 0.17}, "included_correction_for_periodic_images_eV": 0.05, "near_atoms_angstrom": {"N245": [-0.44, -0.83, 0.16], "Si224": [0.66, -0.26, 1.33], "N265": [1.11, 1.38, 0.91], "Si206": [-0.61, -1.85, -1.19], "Si205": [1.48, 1.69, -0.77], "Si233": [-1.9, -1.01, 1.1], "H293": [-0.24, -0.04, 2.45], "N255": [-2.24, 1.33, -0.32], "N269": [1.73, 0.51, -2.13], "N275": [-1.51, -0.81, -2.29], "N288": [1.5, -1.65, 2.0], "N239": [2.92, -0.85, -0.16], "Si225": [-2.75, 0.0, -1.36], "N286": [0.86, -2.32, -1.91], "Si197": [-1.44, 2.63, -0.97], "N287": [-3.12, -1.13, -0.14], "Si234": [2.33, -2.17, -1.06], "Si216": [0.66, 2.5, 2.24], "H176": [-1.15, 0.81, 3.64], "N175": [-0.99, 0.29, 4.48], "H164": [-0.21, 0.65, 5.04], "Si209": [-1.46, -1.3, 4.75], "N6": [0.66, 1.04, 6.69], "Ga21": [0.36, -0.75, 7.16], "Al22": [-0.56, 2.31, 7.16], "Ga24": [2.4, 1.47, 7.17]}}, "higher_forms_without_the_electronic_search": {"r²SCAN": [{"eV_higher": 0.37, "net_spin_moment_mu_B": 0, "new_bonds_angstrom": {"Si205–H293": 1.43}, "broken_bonds_angstrom": {"Si205–N269": 3.06}}, {"eV_higher": 0.54, "net_spin_moment_mu_B": 0, "new_bonds_angstrom": {"Si224–H293": 1.46}, "broken_bonds_angstrom": {"N175–Si224": 3.64}}, {"eV_higher": 0.7, "net_spin_moment_mu_B": 0, "new_bonds_angstrom": {"Si190–H293": 1.43}, "broken_bonds_angstrom": {"Si190–N288": 3.11}}, {"eV_higher": 0.86, "net_spin_moment_mu_B": 0, "new_bonds_angstrom": {"N245–H293": 1.03}, "broken_bonds_angstrom": {"Si224–N245": 4.0, "Si224–N265": 3.78}}, {"eV_higher": 0.89, "net_spin_moment_mu_B": 0, "new_bonds_angstrom": {"Si197–N265": 1.78, "Si203–N285": 1.73, "Si224–N256": 2.02, "N245–H293": 1.01}, "broken_bonds_angstrom": {"Si196–N256": 3.33, "Si197–N285": 3.09, "Si224–N245": 3.93, "Si224–N265": 4.33}}, {"eV_higher": 1.32, "net_spin_moment_mu_B": 0, "new_bonds_angstrom": {"Si197–H293": 1.64, "Si207–H293": 1.55}}, {"eV_higher": 1.38, "net_spin_moment_mu_B": 0, "new_bonds_angstrom": {"Si205–H293": 1.42}, "broken_bonds_angstrom": {"Si205–N269": 2.85}}, {"eV_higher": 2.08, "net_spin_moment_mu_B": 0, "new_bonds_angstrom": {"Si205–H293": 1.62, "Si206–H293": 1.48}, "broken_bonds_angstrom": {"Si206–N264": 3.18}}, {"eV_higher": 3.36, "net_spin_moment_mu_B": 0, "new_bonds_angstrom": {"Si223–N250": 2.18, "Si224–N256": 1.77, "N245–H293": 1.02}, "broken_bonds_angstrom": {"Si196–N256": 2.78, "Si224–N245": 3.0}}]}}], "agreement_of_the_functionals": {"formation_energies_of_one_sign": "3 of 3"}, "run_times": ["r²SCAN relaxation in our DFT code, 24 runs (292 to 293 atoms): 58 to 576 s each on 16 vCPUs (AMD EPYC, AMD EPYC 9755, Intel Xeon, Intel Xeon 6975P-C).", "search of the defect's forms with the learned potential PET-MAD, 2 runs (293 atoms): 493 to 636 s each on 16 vCPUs (AMD EPYC).", "r²SCAN single point with a search for lower states in our DFT code, 4 runs (292 to 293 atoms): 137 to 356 s each on 16 vCPUs (AMD EPYC, Intel Xeon, Intel Xeon 6975P-C).", "r²SCAN rough single points on the proposed forms in our DFT code, 4 runs (293 atoms): 94 to 374 s each on 16 vCPUs (AMD EPYC, Intel Xeon).", "relaxations with a learned potential, and not DFT, 10 runs (293 atoms): 7 to 20 s each on one shared H100.", "HSE06 relaxation in our DFT code, 3 runs (292 to 293 atoms): 342 to 608 s each on 16 vCPUs (AMD EPYC, AMD EPYC 9755, Intel Xeon 6975P-C).", "HSE06 single point with a search for lower states in our DFT code (292 atoms): 37 s on one H200.", "HSE06 relaxation in our DFT code (293 atoms): 917 s on 32 vCPUs (Intel Xeon).", "HSE06 single point with a search for lower states in our DFT code, 3 runs (293 atoms): 617 to 1,173 s each on 32 vCPUs (AMD EPYC, AMD EPYC 9755, Intel Xeon).", "r²SCAN relaxation in our DFT code, 10 runs (292 to 293 atoms): 12 to 26 s each on one H100.", "r²SCAN single point with a search for lower states in our DFT code, 3 runs (293 atoms): 14 to 20 s each on one H100.", "HSE06 relaxation in our DFT code, 6 runs (293 to 585 atoms): 18 to 108 s each on one H100.", "HSE06 single point with a search for lower states in our DFT code, 3 runs (293 atoms): 40 to 170 s each on one H100.", "HISS single point with a search for lower states in our DFT code, 2 runs (293 atoms): 593 to 1,139 s each on 32 vCPUs (AMD EPYC).", "HISS single point with a search for lower states in our DFT code (292 atoms): 59 s on one H200.", "HISS single point with a search for lower states in our DFT code (293 atoms): 57 s on one H100.", "TASK single point with a search for lower states in our DFT code, 3 runs (292 to 293 atoms): 134 to 438 s each on 16 vCPUs (AMD EPYC, Intel Xeon).", "TASK single point with a search for lower states in our DFT code (293 atoms): 15 s on one H100.", "HSE06 relaxation in our DFT code (584 atoms): 32 s on one H200."]}